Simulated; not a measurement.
{"formula": "SrAuGa4", "space_group": "Cmcm", "property": "Bader charges", "method": {"name": "r²SCAN, with Bader's analysis of the density", "program": "our DFT code", "known_error": "In our tests on over 100 crystals, our DFT code's and VASP's mean charges of an element differed by 0.01 e in the median, and by about 0.3 e at most, in perchlorates, where our DFT code's match a calculation with all the electrons."}, "notes": ["Sites are numbered by element in the order of the structure's list, and are given only where an element's atoms differ by 0.05 e or more.", "A Bader charge is not an oxidation state: in a salt it's usually smaller, and in an alloy it also counts how the atoms share the space.", "Our own script averages the atoms' charges, and gives any maximum of the density on a bond between two like atoms of a non-metal or metalloid to those atoms.", "Electrons between the atoms, as in an electride, count as an atom's unless the density has a maximum there.", "The values leave out spin–orbit coupling."], "values": {"mean_charges_e": {"Sr": 1.34, "Au": -1.22, "Ga": -0.03}, "charges_of_unlike_sites_e": {"Ga1": -0.27, "Ga2": -0.08, "Ga3": 0.11}, "mean_basin_volumes_Å3": {"Sr": 18.1, "Au": 24.8, "Ga": 19.8}}, "structure": {"cell": {"a": 4.443, "b": 15.958, "c": 6.882}, "sites": [["Sr", "4c", 0, 0.3743, 0.25], ["Au", "4c", 0, 0.7208, 0.25], ["Ga", "4a", 0, 0, 0], ["Ga", "4c", 0, 0.561, 0.25], ["Ga", "8f", 0, 0.1739, 0.0544]], "relaxed_in": "r²SCAN", "starting_structure": "a calculated one from the Alexandria database"}, "ground_state": {"method": "r²SCAN", "program": "our DFT code", "energy_above_hull_meV_per_atom": 112, "magnetic_order": "none"}, "run_times": {"this_property": ["Our DFT code, r²SCAN single point with Bader charges (12 atoms, 384 k-points): 23 s on 16 vCPUs (Intel Xeon)."]}}